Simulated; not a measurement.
{"formula": "BaAgTeF", "space_group": "P4/nmm", "property": "lattice thermal conductivity", "of": {"temperature_K": 300}, "method": {"name": "the phonons' Boltzmann equation with three-phonon, four-phonon and isotope scattering, and wave-like tunnelling between branches, on forces from r²SCAN+rVV10", "program": "The DFT code, phono3py 4.13 and FourPhonon 1.3, with our own scripts for the force constants", "known_error": "In our tests near 300 K, some in PBEsol, crystals that were too anharmonic for this method or had imaginary modes came out at 0.3 to 4 times the measured value."}, "notes": ["The crystal is taken as perfectly ordered, and any mixing of its elements on one kind of site, as in a solid solution, would usually lower the conductivity, and greatly if their masses differ widely.", "Wavevectors q are in the reciprocal axes of the conventional cell.", "The values leave out spin–orbit coupling.", "The remaining notes are on the crystal's structure and ground state.", "r²SCAN+rVV10 puts Cu's and Ag's filled d levels too high, so such a compound's gap is typically 0.6 to 1.1 eV too narrow, and can close.", "With spin–orbit coupling a gap in r²SCAN+rVV10 is usually too narrow, so it needn't be nearer the real one than the gap without."], "caution": "Some of these results are doubtful; see the notes after them.", "structure": {"origin_choice": 2, "cell": {"a": 4.529, "c": 9.544}, "sites": [["Ag", "2a", 0.75, 0.25, 0], ["Ba", "2c", 0.25, 0.25, 0.3538], ["Te", "2c", 0.25, 0.25, 0.8129], ["F", "2b", 0.75, 0.25, 0.5]], "relaxed_in": "r²SCAN+rVV10", "starting_structure": "a calculated one from the Materials Project"}, "values": {"conductivity_W_per_m_K": null}, "ground_state": {"method": "r²SCAN+rVV10", "program": "dft", "energy_above_hull_meV_per_atom": 0, "magnetic_order": "none"}, "notes_on_the_results": {"notes": ["The conductivity isn't settled, since at 300 K the calculated widths of its phonons are on average 15.1% of their frequencies, counting none as over 100%, and we trust this perturbation theory only up to 8%. Without four-phonon scattering, whose calculated rates are unsure once they are so high, the mean width would be 7.3%. The fitted force constants give no imaginary phonon.", "The solution itself came to 0.49 W/(m K), as a mean over directions. That and the figures below may be far off, and count as no values. In our tests, crystals that were too anharmonic mostly came out at 0.4 to 0.9 times their measured conductivities, but CuI at 4 times. The force constants were fitted to the forces in 90 randomly displaced supercells, with Born charges found by perturbation theory with r²SCAN.", "By direction, the solution came to 0.61 W/(m K) in the plane of a and b, and 0.26 along c.", "The heat capacity is 1.63 MJ/(m³ K). In displacements as large as classical thermal motion's, the cubic forces are 25% of the harmonic ones. The strongest bonds set that figure, which says little of a loosely held atom. Over all the modes, most of which carry little heat, the phonons' widths are on average 15.1% of their frequencies, and would be 7.3% without four-phonon scattering. Four-phonon collisions make 31% of the scattering of those that carry the heat.", "Half of the heat is carried by phonons below 87 cm⁻¹, and nine tenths below 267, in a spectrum that reaches 318 and whose widest gap runs from 139 to 190. Half is carried by free paths of over 1.6 nm, in modes that hold 4.8% of the heat capacity. Half is carried by phonons that are faster than 1.2 km/s, and half by those that live longer than 1.3 ps. These medians follow whichever modes still carry the heat, so more scattering can raise them. Those figures are of the mean over directions. In the worst one, half of the heat is carried by modes that hold 0.58% of the heat capacity, and the carriers' velocities have a median component that way of 1.00 km/s, and their lifetimes a median of 1.3 ps. In the best, those are 3.1%, 0.99 km/s and 1.3 ps.", "By frequency, in steps of 50 cm⁻¹ from zero, the shares of the heat are 32, 25, 13, 2, 13 and 16%. By branch, counted from the lowest at each wavevector, the first 6 carry 5, 19, 5, 2, 1 and 1%, and the other 18 together 66%.", "These are the 8 modes with the largest shares of the heat on this mesh of 1,183 wavevectors, each with its number of equivalent wavevectors, its frequency, speed and lifetime, and their joint share: branch 2 at q = (1/13, 1/13, 0), ×4, 17 cm⁻¹, 2.0 km/s, 60 ps, 7.9%; branch 2 at q = (1/13, 0, 0), ×4, 10 cm⁻¹, 1.7 km/s, 35 ps, 3.9%; branch 24 at q = (1/13, 0, 1/7), ×8, 281 cm⁻¹, 8.1 km/s, 0.94 ps, 2.4%; branch 24 at q = (1/13, 1/13, 1/7), ×8, 270 cm⁻¹, 5.8 km/s, 1.6 ps, 2.1%; branch 24 at q = (2/13, 1/13, 3/7), ×16, 269 cm⁻¹, 3.8 km/s, 1.6 ps, 1.8%; branch 24 at q = (2/13, 1/13, 2/7), ×16, 265 cm⁻¹, 3.4 km/s, 1.3 ps, 1.2%; branch 2 at q = (2/13, 1/13, 1/7), ×16, 25 cm⁻¹, 1.8 km/s, 3.8 ps, 1.1%; branch 24 at q = (2/13, 0, 3/7), ×8, 274 cm⁻¹, 4.3 km/s, 1.6 ps, 1.1%. The modes nearest Γ also stand for the longer waves that the mesh misses, so their shares, and those of the lowest frequencies, depend on the mesh. The four-phonon rates are sampled at random, so the lifetime and share of a mode that is scattered mostly that way can be far off.", "It would be 110% higher without four-phonon scattering, the same with one isotope of each element, and 1% lower by relaxation times, which treat every collision as resisting the flow. The rise without four-phonon scattering is more than those collisions' share suggests, partly since it rests on modes with little other scattering, which are sampled coarsely. Tunnelling between modes gives 28% of it, or 0.14 W/(m K), which is left out of the shares of the heat above. Our own correction for the longest sound waves, which phono3py's mesh samples poorly, gives 5% of the conductivity. In grains of 100 nm, whose walls scatter every phonon, it is 0.46 W/(m K), or 94% as much. Of the heat in those grains, tunnelling aside, half is carried below 92 cm⁻¹ and nine tenths below 268, and the lowest three branches carry 24%. With the bulk crystal's tunnelling, the conductivity within such a grain is 0.56 W/(m K) along a, 0.56 along b and 0.26 along c. Tunnelling isn't calculated again for the mean values without four-phonon scattering, with one isotope of each element and in grains, but is held at 0.14 W/(m K).", "By the fitted force constants, the lowest optical mode at Γ is 33 cm⁻¹, moving the atoms mostly perpendicular to c, with 62% of its kinetic energy on Ag and 33% on Te; and the lowest mode of the waves that double the cell, at Z, is 17 cm⁻¹, moving the atoms mostly perpendicular to c, with 35% of its kinetic energy on Ag, 31% on Te and 30% on Ba. Under 40 cm⁻¹ the fit can be off by tens of cm⁻¹, and can hide a weak instability.", "At 300 K its phonons are strongly damped. Heat then also shifts their frequencies, which is left out, and can change the value by a third or more.", "A separate calculation of its harmonic spectrum, by frozen waves, found no imaginary mode at its own wavevectors."]}, "run_times": {"this_property": ["Drawing of randomly displaced supercells: 2 s on 4 vCPUs (Intel Xeon).", "r²SCAN+rVV10 single point, 42 runs: from 13 s (24 atoms, 6 k-points) to 47 s (32 atoms, 6 k-points) on 4 vCPUs (AMD EPYC), summing to 14 min.", "r²SCAN+rVV10 single point, 52 runs: from 7 s (40 atoms, 6 k-points) to 19 s (40 atoms, 2×2×2 k-mesh) on 16 vCPUs (AMD EPYC), summing to 10 min.", "r²SCAN DFPT permittivity and Born charges with their ground state (8 atoms, 72 k-points, further k-points of its own for the field's response): 64 s on 4 vCPUs (AMD EPYC).", "phono3py and FourPhonon, phonon Boltzmann transport with three-phonon scattering and randomly sampled four-phonon processes, after a fit of force constants to given forces (8 atoms, 1,183 three-phonon q-points): 2.7 min on 16 vCPUs (AMD EPYC).", "Together these used 4.5 vCPU-hours."]}}